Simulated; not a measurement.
{"formula": "CoInTeO6", "space_group": "P312", "property": "Seebeck coefficient against doping and temperature", "of": {"carriers": "electrons"}, "method": {"name": "Boltzmann equation at a constant relaxation time, on HSE06's bands with spin–orbit coupling, as our own script fitted them to its levels and r²SCAN's", "program": "The DFT code and BoltzTraP2 26.3.1", "known_error": "In our only tests with gaps over 1 eV in r²SCAN, on three oxides and TiCoSb, whose gaps reach 2.2 eV, it fell short of all 14 measured coefficients, typically by a third."}, "notes": ["BoltzTraP2 interpolated the bands from 137 k-points that symmetry leaves distinct, and misses further points near the edges by about 2 meV.", "Each mass is that of one parabolic band with as many electrons and the same conductivity or Seebeck coefficient.", "The values without an axis are for grains of all orientations side by side.", "While one sign of carrier conducts, the coefficient depends on how the relaxation time changes with energy, and not on its length. The second set of values has scattering in proportion to the density of states, which in doped crystals missed measurements by more, nearly always falling short, and sometimes had the wrong sign.", "Doping only moves the Fermi level in the static crystal's bands, which is crude at 10²¹ per cm³. Phonon drag and polarons are left out, and whether the crystal can be so doped or so heated isn't calculated.", "The remaining notes are on the crystal's structure and ground state.", "In a compound of low-spin Fe, Co or Ni without moments, the gap in r²SCAN+U can be too wide as well as too narrow."], "caution": "Some of these results are doubtful; see the notes after them.", "structure": {"cell": {"a": 4.982, "c": 4.623}, "sites": [["Co", "1a", 0, 0, 0], ["In", "1d", "1/3", "2/3", 0.5], ["Te", "1e", "2/3", "1/3", 0], ["O", "6l", 0.3301, 0.0239, 0.7729]], "relaxed_in": "r²SCAN+U (U = 2.3 eV on Co)", "starting_structure": "a guess, made by putting other elements into another crystal's structure, and relaxing or resizing it with learned potentials"}, "values": {"net_doping_per_cm3": [1e+18, 1e+19, 1e+20, 1e+21], "seebeck_coefficient_microvolt_per_K": {"300 K": [-356, -171, -44, null], "600 K": [-444, -250, -91, null], "900 K": [-498, -302, -132, null]}, "seebeck_coefficient_with_scattering_by_density_of_states_microvolt_per_K": {"300 K": [-306, -133, -20, null], "600 K": [-396, -205, -54, null], "900 K": [-446, -252, -88, null]}, "seebeck_coefficient_by_axis_microvolt_per_K": {"a": {"300 K": [-357, -172, -42, null], "600 K": [-443, -249, -88, null], "900 K": [-496, -300, -127, null]}, "c": {"300 K": [-353, -169, -48, null], "600 K": [-444, -251, -98, null], "900 K": [-502, -307, -139, null]}}, "conductivity_over_relaxation_time_1e18_per_ohm_m_s": {"300 K": [0.082, 0.81, 7.5, null], "600 K": [0.08, 0.8, 7.4, null], "900 K": [0.077, 0.77, 7.3, null]}, "conductivity_over_relaxation_time_by_axis_1e18_per_ohm_m_s": {"a": {"300 K": [0.079, 0.79, 7.3, null], "600 K": [0.078, 0.78, 7.1, null], "900 K": [0.075, 0.74, 6.9, null]}, "c": {"300 K": [0.087, 0.86, 7.9, null], "600 K": [0.084, 0.83, 7.9, null], "900 K": [0.082, 0.82, 8.0, null]}}, "fermi_level_above_the_conduction_band_bottom_eV": {"300 K": [-0.04, 0.04, 0.22, null], "600 K": [-0.14, -0.01, 0.21, null], "900 K": [-0.25, -0.07, 0.19, null]}, "conductivity_mass_in_electron_masses": {"300 K": [0.34, 0.35, 0.38, null], "600 K": [0.35, 0.35, 0.38, null], "900 K": [0.36, 0.37, 0.39, null]}, "seebeck_mass_in_electron_masses": {"300 K": [0.34, 0.34, 0.32, null], "600 K": [0.34, 0.34, 0.35, null], "900 K": [0.35, 0.35, 0.37, null]}, "highest_power_factor_over_relaxation_time_1e10_W_per_m_K2_s": {"300 K": 2.5, "600 K": 6.6, "900 K": 13}, "doping_at_that_power_factor_per_cm3": {"300 K": 2e+19, "600 K": 3e+20, "900 K": 2e+20}, "seebeck_coefficient_at_that_power_factor_microvolt_per_K": {"300 K": -131, "600 K": -61, "900 K": -93}, "with_a_coefficient_of_at_least_100_microvolt_per_K": {"highest_power_factor_over_relaxation_time_1e10_W_per_m_K2_s": {"600 K": 6.5, "900 K": 13}, "doping_at_that_power_factor_per_cm3": {"600 K": 4e+19, "900 K": 2e+20}, "seebeck_coefficient_at_that_power_factor_microvolt_per_K": {"600 K": -142, "900 K": -100}}, "gap_of_these_bands_eV": 3.4}, "ground_state": {"method": "r²SCAN+U", "program": "dft", "energy_above_hull_meV_per_atom": 0, "magnetic_order": "none"}, "notes_on_the_results": {"notes": ["The bands are r²SCAN's, corrected by a fit to HSE06's own levels at 59 k-points. Near the edges the fit misses a point that is left out of it by about 18 meV, on average.", "The bands have a gap of 3.40 eV, against a gap of 1.67 eV in r²SCAN with spin–orbit coupling.", "Within 0.3 eV of their bottom, the conduction bands have minima at Γ (one valley). Near the valence band's top the fit misses one of HSE06's own levels by 30 meV.", "A null Seebeck coefficient at one doping is where the Fermi level would lie over 0.5 eV beyond the gap, which wasn't calculated.", "The highest power factor is sought among the dopings of 10¹⁷ to 10²¹ per cm³ that give the coefficient the carriers' own sign, and leave the Fermi level within 0.5 eV of the gap. At 600 and 900 K its coefficient is under 100 μV/K in size, so the carriers' own conduction of heat would leave a poor thermoelectric."]}, "run_times": {"this_property": ["r²SCAN single point, 2 runs (9 atoms): 6 s (5×5×5 k-mesh) and 9 s (8×8×8 k-mesh) on 4 vCPUs (AMD EPYC).", "r²SCAN single point with band energies, 2 runs (9 atoms, 5×5×5 k-mesh): 7 s (bands at 9 k-points) and 10 s (bands at 107 k-points) on 4 vCPUs (AMD EPYC).", "r²SCAN+SOC single point with band energies, 3 runs (9 atoms, 5×5×5 k-mesh): from 10 s (bands at 55 k-points) to 12 s (bands at 65 k-points) on 16 vCPUs (AMD EPYC), summing to 33 s.", "r²SCAN+SOC single point with band energies, 3 runs (9 atoms, 5×5×5 k-mesh): from 14 s (bands at 11 k-points) to 17 s (bands at 13 k-points) on 4 vCPUs (AMD EPYC), summing to 48 s.", "Gaussian-process model of a hybrid's correction to the bands, 4 runs: 1 to 2 s each on 4 vCPUs, summing to 6 s.", "HSE06+SOC single point with band energies, 3 runs (9 atoms, 4×4×4 k-mesh, light settings): from 1.8 min (bands at 14 k-points) to 1.9 min (bands at 18 k-points) on 16 vCPUs (AMD EPYC), summing to 5.4 min.", "BoltzTraP2, band interpolation and Boltzmann transport (9 atoms, 10 bands, 137 irreducible k-points): 13 s on 4 vCPUs (AMD EPYC).", "BoltzTraP2, band interpolation and search for valleys (9 atoms, 10 bands, 137 irreducible k-points): 5 s on 4 vCPUs (AMD EPYC).", "Together these used 1.7 vCPU-hours."]}}